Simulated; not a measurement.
{"formula": "Mo2BC", "space_group": "Cmcm", "property": "the elastic constants, and the bulk, shear and Young's moduli", "method": {"name": "small strains, starting from the crystal as relaxed in PBE+D3", "program": "our DFT code", "run_in": "PBE+D3", "as_run": ["Our DFT code strained the relaxed crystal, in PBE+D3."], "in_general": "The cell is strained slightly along each independent direction, its atoms are relaxed, and the elastic constants are read from the stresses, in the ground state's own method and magnetic order. The moduli are Hill's means for a dense polycrystal at 0 K. They say how a perfect crystal gives at first, and nothing of when it yields or breaks. Our DFT code, VASP or ABINIT gives the forces and stresses, and our own scripts fit the constants to them. Outside our DFT code they also relax the atoms, and they correct VASP's stress for its cutoff."}, "notes": ["Our DFT code strained the relaxed crystal, in PBE+D3."], "values": {"bulk_modulus_in_GPa": 336, "shear_modulus_in_GPa": 201, "Young's_modulus_in_GPa": 503}, "structure": {"cell": {"a": 3.08, "b": 17.344, "c": 3.045}, "sites": [["Mo", "4c", 0, 0.072, 0.25], ["Mo", "4c", 0, 0.3149, 0.25], ["B", "4c", 0, 0.4718, 0.25], ["C", "4c", 0, 0.1915, 0.25]], "relaxed_in": "PBE+D3", "starting_structure": "a calculated one from the Materials Project"}, "notes_on_the_results": {"notes": ["Elastic constants in GPa (atoms relaxed under strains of about 2%, x along a and y in the plane of a and b): C₁₁ = 558, C₁₂ = 213, C₁₃ = 231, C₂₂ = 590, C₂₃ = 199, C₃₃ = 593, C₄₄ = 183, C₅₅ = 284, C₆₆ = 188.", "A polycrystal, by Hill's mean: bulk modulus 336 GPa, shear modulus 201 GPa, Young's modulus 503 GPa, Poisson's ratio 0.25."]}, "run_times": {"this_calculation": ["Our DFT code, PBE+D3 relaxation in a fixed cell for the elastic constants, 6 runs (8 atoms, 22×22×22 k-mesh): from 71 s to 3.0 min (both of those: 5 steps) on 16 vCPUs, summing to 10 min."]}}